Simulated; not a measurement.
{"material": "Ba₀.₅Pb₀.₅TiO₃/NaTaO₃ on SrTiO₃(001)", "family": "junctions of perovskite oxides", "design": {"substrate": "SrTiO3", "face": "001", "first": "Ba0.5Pb0.5TiO3", "second": "NaTaO3"}, "junction": "Ba₀.₅Pb₀.₅TiO₃/NaTaO₃ on SrTiO₃(001)", "structure": "perovskite", "substrate": "SrTiO₃", "face": "(001)", "method": {"program": "dft", "version": "0.2.0 for most permittivities and relaxations of superlattices", "settings": "PAW at 520 eV. Each layer is relaxed in r²SCAN as a strained bulk crystal. Its band edges are those of a dielectric-dependent hybrid, which is PBE0 with its share of exact exchange set once to the inverse of the layer's electronic permittivity in r²SCAN. r²SCAN adds the shifts from a finer k-mesh and from spin–orbit coupling. The potentials at the atoms of an r²SCAN superlattice line up the two layers, whose middles are held while the interfaces relax, and the barriers are the mean of its two interfaces'."}, "check_against_measurements": {"summary": "The barrier for holes was compared with five measured junctions (Schafranek et al., 2011; Treske et al., 2015; Baniecki et al., 2017; Kim et al., 2019; Hoffmann et al., 2026), which are too few for a verdict. Two of the five are photoemission values that their authors think 0.3 and 0.4 eV too small, and two more junctions were left out since laboratories disagree. Its mean error was 0.58 eV in a value, more than the measured values' mean size of 0.34 eV, and 0.43 eV in a change between two junctions, which beats predicting no change (0.73 eV) only through one of the five. Two barriers calculated as 1.1 eV were measured as 0.16 and 0.30 eV, and one calculated as −0.54 eV as 0.15 eV. HSE06, which hadn't been chosen beforehand, did better on the same five, with 0.37 eV in a value and 0.16 eV in a change. The barrier for electrons did worse than predicting no change, with a mean error of 1.2 eV on six junctions, whose values were derived from valence offsets and gaps, or from tunnelling fits that their authors call underestimates (Kim et al., 2017 and 2019; Cho et al., 2021). Alloys and the gaps are unchecked.", "properties": {"barrier for holes": {"bar": "missed, with too few cases, an error in a change of 0.43 eV, against a bar of 0.35 and 0.73 for predicting no change, and an error in a value of 0.58 eV, against a bar of 0.17", "least_change_taken_as_resolved": "0.75 eV"}}, "failed": {"barrier for electrons": "an error in a change of 0.83 eV, against a bar of 0.13 and 0.27 for predicting no change"}}, "warnings": "An alloy is one small ordered cell, the interfaces are undoped, and the atoms don't vibrate. Whether a layer could be grown, or would relax its strain, separate or take another structure, is untested. Each bulk layer keeps a centre of inversion, so a ferroelectric is calculated unpolarised. The superlattice's free planes can polarise. In five junctions with a titanate, barring their moves in the plane changed the r²SCAN line-up by up to 0.05 eV. Relaxed in the DFT code's r²SCAN, eleven alloys' lattice constants lay from 0.1% below to 0.8% above the interpolated ones, so an alloy's strains can be out by that much. Two B cations in equal amounts are in rock-salt order, whose gap may be far from a random alloy's. The layers share an AO plane at one interface and a BO₂ plane at the other, and the barriers are the mean of the two. Those planes leave no charge even where the cations' valences differ, so any electron gas is left out.", "definitions": "The barrier for electrons is the second layer's conduction edge less the first's, and that for holes is the first's valence edge less the second's. Of the four methods, the last is the result, and the only one that the check against measurements speaks of. The substrate only sets the lattice in the plane. Strain is positive under tension, against a lattice that in an alloy is interpolated linearly between calculated ones.", "barriers_from_the_first_layer_into_the_second_eV": {"r²SCAN": {"electrons": 0.549, "holes": 0.861}, "HSE06": {"electrons": 0.455, "holes": 1.142}, "dielectric-dependent hybrid": {"electrons": 0.681, "holes": 1.371}, "that hybrid with spin–orbit coupling": {"electrons": 0.6, "holes": 1.387}}, "calculated_alignment": "straddling (type I)", "layers": [{"material": "Ba₀.₅Pb₀.₅TiO₃", "is_an_ordered_model_of_an_alloy": true, "strains_along_the_cell_vectors_in_the_plane_percent": [-1.46, -1.46], "principal_strains_in_the_plane_percent": [-1.46, -1.46], "strain_along_the_growth_percent": 1.21, "mean_bonds_A": {"Ti–O": 1.971}, "mean_B_O_B_angles_degrees": {"in the plane": 179.4, "across the plane": 180.0}, "electronic_permittivity_r2scan": 6.72, "share_of_exact_exchange": 0.149, "orbitals_of_the_edges_r2scan": {"valence": {"O 2p": 0.739, "Pb 6s": 0.26}, "conduction": {"Ti 3d": 0.998}}, "gap_eV": {"r²SCAN": 1.756, "HSE06": 2.552, "dielectric-dependent hybrid": 2.501, "that hybrid with spin–orbit coupling": 2.465}, "structure_before_relaxing_A": {"symbols": ["O", "O", "O", "O", "O", "O", "O", "O", "O", "O", "O", "O", "Ti", "Ti", "Ti", "Ti", "Ba", "Pb", "Ba", "Pb"], "cell": [[5.524, 0.0, 0.0], [0.0, 5.524, 0.0], [0.0, 0.0, 7.999412]], "positions": [[1.2429, 1.5191, -0.199962], [4.0049, 1.2429, 0.199962], [1.5191, 4.2811, -0.199962], [4.2811, 4.0049, 0.199962], [0.276232, 0.0, 1.999853], [2.485768, 2.762, 1.999853], [1.2429, 1.5191, 4.199668], [4.0049, 1.2429, 3.799744], [1.5191, 4.2811, 4.199668], [4.2811, 4.0049, 3.799744], [-0.276232, 0.0, 5.999559], [3.038232, 2.762, 5.999559], [0.0, 0.0, 0.0], [2.762, 2.762, 0.0], [0.0, 0.0, 3.999706], [2.762, 2.762, 3.999706], [2.762, 0.0, 1.999853], [0.0, 2.762, 1.999853], [2.762, 0.0, 5.999559], [0.0, 2.762, 5.999559]]}, "structure_after_relaxing_A": {"symbols": ["O", "O", "O", "O", "O", "O", "O", "O", "O", "O", "O", "O", "Ti", "Ti", "Ti", "Ti", "Ba", "Pb", "Ba", "Pb"], "cell": [[5.524, 0.0, 0.0], [0.0, 5.524, 0.0], [0.0, 0.0, 8.024767]], "positions": [[1.37416, 1.387846, 8.024655], [4.149729, 1.387726, 0.000211], [1.374271, 4.136274, 8.024557], [4.14984, 4.136154, 0.000113], [0.000248, -8.2e-05, 2.006192], [2.761633, 2.762015, 2.006192], [1.37416, 1.387846, 4.012496], [4.149729, 1.387726, 4.012173], [1.374271, 4.136274, 4.012594], [4.14984, 4.136154, 4.012271], [5.523752, 8.2e-05, 6.018575], [2.762367, 2.761985, 6.018575], [-0.0, 0.0, 0.0], [2.762, 2.762, 0.0], [-0.0, 0.0, 4.012384], [2.762, 2.762, 4.012384], [2.762056, -6e-06, 2.006192], [0.000102, 2.761954, 2.006192], [2.761944, 6e-06, 6.018575], [-0.000102, 2.762046, 6.018575]]}}, {"material": "NaTaO₃", "is_an_ordered_model_of_an_alloy": false, "strains_along_the_cell_vectors_in_the_plane_percent": [0.62, 0.62], "principal_strains_in_the_plane_percent": [0.62, 0.62], "strain_along_the_growth_percent": -0.06, "mean_bonds_A": {"Ta–O": 1.984}, "mean_B_O_B_angles_degrees": {"in the plane": 158.7, "across the plane": 157.6}, "electronic_permittivity_r2scan": 4.75, "share_of_exact_exchange": 0.211, "orbitals_of_the_edges_r2scan": {"valence": {"O 2p": 0.993}, "conduction": {"O 2p": 0.014, "Ta 5d": 0.986}}, "gap_eV": {"r²SCAN": 3.165, "HSE06": 4.148, "dielectric-dependent hybrid": 4.553, "that hybrid with spin–orbit coupling": 4.452}, "structure_before_relaxing_A": {"symbols": ["O", "O", "O", "O", "O", "O", "O", "O", "O", "O", "O", "O", "Ta", "Ta", "Ta", "Ta", "Na", "Na", "Na", "Na"], "cell": [[5.524, 0.0, 0.0], [0.0, 5.524, 0.0], [0.0, 0.0, 7.736289]], "positions": [[1.2429, 1.5191, -0.193383], [4.0049, 1.2429, 0.193383], [1.5191, 4.2811, -0.193383], [4.2811, 4.0049, 0.193383], [0.276234, 0.0, 1.934072], [2.485766, 2.762, 1.934072], [1.2429, 1.5191, 4.061527], [4.0049, 1.2429, 3.674761], [1.5191, 4.2811, 4.061527], [4.2811, 4.0049, 3.674761], [-0.276234, 0.0, 5.802216], [3.038234, 2.762, 5.802216], [0.0, 0.0, 0.0], [2.762, 2.762, 0.0], [0.0, 0.0, 3.868144], [2.762, 2.762, 3.868144], [2.762, 0.0, 1.934072], [0.0, 2.762, 1.934072], [2.762, 0.0, 5.802216], [0.0, 2.762, 5.802216]]}, "structure_after_relaxing_A": {"symbols": ["O", "O", "O", "O", "O", "O", "O", "O", "O", "O", "O", "O", "Ta", "Ta", "Ta", "Ta", "Na", "Na", "Na", "Na"], "cell": [[5.524, 0.0, 0.0], [0.0, 5.524, 0.0], [0.0, 0.0, 7.760217]], "positions": [[1.204579, 1.555827, 7.489258], [3.966579, 1.206173, 0.270959], [1.557421, 4.317827, 7.489258], [4.319421, 3.968173, 0.270959], [0.378922, 0.065236, 1.940054], [2.383078, 2.827236, 1.940054], [1.204579, 1.555827, 4.151068], [3.966579, 1.206173, 3.609149], [1.557421, 4.317827, 4.151068], [4.319421, 3.968173, 3.609149], [5.145078, -0.065236, 5.820163], [3.140922, 2.696764, 5.820163], [0.0, 0.0, 0.0], [2.762, 2.762, 0.0], [0.0, 0.0, 3.880108], [2.762, 2.762, 3.880108], [2.784828, -0.115817, 1.940054], [-0.022828, 2.646183, 1.940054], [2.739172, 0.115817, 5.820163], [0.022828, 2.877817, 5.820163]]}}], "superlattice": {"thicknesses_A": {"Ba₀.₅Pb₀.₅TiO₃": 22.1, "NaTaO₃": 25.2}, "atoms_held": [1, 3, 6, 8, 11, 14, 17, 20, 23, 26, 29, 31, 34, 36, 39, 42, 45, 48, 51, 53, 56, 59, 63, 66, 70, 73, 76, 79, 82, 85, 89, 92, 95, 98, 102, 105, 108, 111, 115, 118], "structure_before_relaxing_A": {"symbols": ["O", "O", "O", "O", "O", "O", "O", "O", "O", "O", "O", "O", "O", "O", "O", "O", "O", "O", "O", "O", "O", "O", "O", "O", "O", "O", "O", "O", "O", "O", "O", "O", "O", "Ti", "Ti", "Ti", "Ti", "Ti", "Ti", "Ti", "Ti", "Ti", "Ti", "Ti", "Ba", "Ba", "Ba", "Pb", "Pb", "Pb", "Ba", "Ba", "Pb", "Pb", "Pb", "O", "O", "O", "O", "O", "O", "O", "O", "O", "O", "O", "O", "O", "O", "O", "O", "O", "O", "O", "O", "O", "O", "O", "O", "O", "O", "O", "O", "O", "O", "O", "O", "O", "O", "O", "O", "O", "O", "O", "Ta", "Ta", "Ta", "Ta", "Ta", "Ta", "Ta", "Ta", "Ta", "Ta", "Ta", "Ta", "Ta", "Na", "Na", "Na", "Na", "Na", "Na", "Na", "Na", "Na", "Na", "Na", "Na", "Na"], "cell": [[5.524, 0.0, 0.0], [0.0, 5.524, 0.0], [0.0, 0.0, 47.288814]], "positions": [[1.37416, 1.387846, 47.288702], [1.37416, 1.387846, 8.024655], [1.37416, 1.387846, 16.049422], [4.149729, 1.387726, 8.024978], [4.149729, 1.387726, 16.049745], [1.374271, 4.136274, 47.288604], [1.374271, 4.136274, 8.024557], [1.374271, 4.136274, 16.049324], [4.14984, 4.136154, 8.02488], [4.14984, 4.136154, 16.049647], [0.000248, 5.523918, 2.006192], [0.000248, 5.523918, 10.030959], [0.000248, 5.523918, 18.055726], [2.761633, 2.762015, 2.006192], [2.761633, 2.762015, 10.030959], [2.761633, 2.762015, 18.055726], [1.37416, 1.387846, 4.012496], [1.37416, 1.387846, 12.037263], [1.37416, 1.387846, 20.06203], [4.149729, 1.387726, 4.012173], [4.149729, 1.387726, 12.03694], [4.149729, 1.387726, 20.061707], [1.374271, 4.136274, 4.012594], [1.374271, 4.136274, 12.037361], [1.374271, 4.136274, 20.062128], [4.14984, 4.136154, 4.012271], [4.14984, 4.136154, 12.037038], [4.14984, 4.136154, 20.061805], [5.523752, 8.2e-05, 6.018575], [5.523752, 8.2e-05, 14.043342], [2.762367, 2.761985, 6.018575], [2.762367, 2.761985, 14.043342], [2.762367, 2.761985, 22.068109], [0.0, 0.0, -0.0], [0.0, 0.0, 8.024767], [0.0, 0.0, 16.049534], [2.762, 2.762, 8.024767], [2.762, 2.762, 16.049534], [0.0, 0.0, 4.012384], [0.0, 0.0, 12.037151], [0.0, 0.0, 20.061918], [2.762, 2.762, 4.012384], [2.762, 2.762, 12.037151], [2.762, 2.762, 20.061918], [2.762056, 5.523994, 2.006192], [2.762056, 5.523994, 10.030959], [2.762056, 5.523994, 18.055726], [0.000102, 2.761954, 2.006192], [0.000102, 2.761954, 10.030959], [0.000102, 2.761954, 18.055726], [2.761944, 6e-06, 6.018575], [2.761944, 6e-06, 14.043342], [5.523898, 2.762046, 6.018575], [5.523898, 2.762046, 14.043342], [5.523898, 2.762046, 22.068109], [1.204579, 1.555827, 23.737205], [1.204579, 1.555827, 31.497422], [1.204579, 1.555827, 39.257639], [3.966579, 1.206173, 24.279123], [3.966579, 1.206173, 32.03934], [3.966579, 1.206173, 39.799557], [3.966579, 1.206173, 0.270959], [1.557421, 4.317827, 23.737205], [1.557421, 4.317827, 31.497422], [1.557421, 4.317827, 39.257639], [4.319421, 3.968173, 24.279123], [4.319421, 3.968173, 32.03934], [4.319421, 3.968173, 39.799557], [4.319421, 3.968173, 0.270959], [0.378922, 0.065236, 25.948218], [0.378922, 0.065236, 33.708435], [0.378922, 0.065236, 41.468652], [2.383078, 2.827236, 25.948218], [2.383078, 2.827236, 33.708435], [2.383078, 2.827236, 41.468652], [1.204579, 1.555827, 28.159232], [1.204579, 1.555827, 35.919449], [1.204579, 1.555827, 43.679666], [3.966579, 1.206173, 27.617313], [3.966579, 1.206173, 35.37753], [3.966579, 1.206173, 43.137747], [1.557421, 4.317827, 28.159232], [1.557421, 4.317827, 35.919449], [1.557421, 4.317827, 43.679666], [4.319421, 3.968173, 27.617313], [4.319421, 3.968173, 35.37753], [4.319421, 3.968173, 43.137747], [5.145078, 5.458764, 22.06811], [5.145078, 5.458764, 29.828327], [5.145078, 5.458764, 37.588544], [5.145078, 5.458764, 45.348761], [3.140922, 2.696764, 29.828327], [3.140922, 2.696764, 37.588544], [3.140922, 2.696764, 45.348761], [0.0, 0.0, 24.008164], [0.0, 0.0, 31.768381], [0.0, 0.0, 39.528598], [2.762, 2.762, 24.008164], [2.762, 2.762, 31.768381], [2.762, 2.762, 39.528598], [2.762, 2.762, 0.0], [0.0, 0.0, 27.888272], [0.0, 0.0, 35.648489], [0.0, 0.0, 43.408706], [2.762, 2.762, 27.888272], [2.762, 2.762, 35.648489], [2.762, 2.762, 43.408706], [2.784828, 5.408183, 25.948218], [2.784828, 5.408183, 33.708435], [2.784828, 5.408183, 41.468652], [5.501172, 2.646183, 25.948218], [5.501172, 2.646183, 33.708435], [5.501172, 2.646183, 41.468652], [2.739172, 0.115817, 22.06811], [2.739172, 0.115817, 29.828327], [2.739172, 0.115817, 37.588544], [2.739172, 0.115817, 45.348761], [0.022828, 2.877817, 29.828327], [0.022828, 2.877817, 37.588544], [0.022828, 2.877817, 45.348761]]}, "structure_after_relaxing_A": {"symbols": ["O", "O", "O", "O", "O", "O", "O", "O", "O", "O", "O", "O", "O", "O", "O", "O", "O", "O", "O", "O", "O", "O", "O", "O", "O", "O", "O", "O", "O", "O", "O", "O", "O", "Ti", "Ti", "Ti", "Ti", "Ti", "Ti", "Ti", "Ti", "Ti", "Ti", "Ti", "Ba", "Ba", "Ba", "Pb", "Pb", "Pb", "Ba", "Ba", "Pb", "Pb", "Pb", "O", "O", "O", "O", "O", "O", "O", "O", "O", "O", "O", "O", "O", "O", "O", "O", "O", "O", "O", "O", "O", "O", "O", "O", "O", "O", "O", "O", "O", "O", "O", "O", "O", "O", "O", "O", "O", "O", "O", "Ta", "Ta", "Ta", "Ta", "Ta", "Ta", "Ta", "Ta", "Ta", "Ta", "Ta", "Ta", "Ta", "Na", "Na", "Na", "Na", "Na", "Na", "Na", "Na", "Na", "Na", "Na", "Na", "Na"], "cell": [[5.524, 0.0, 0.0], [0.0, 5.524, 0.0], [0.0, 0.0, 47.288814]], "positions": [[1.409698, 1.344982, 47.157539], [1.37416, 1.387846, 8.024655], [1.409592, 1.388857, 16.036711], [4.149729, 1.387726, 8.024978], [4.187142, 1.39607, 16.06188], [1.418452, 4.157943, 47.150597], [1.374271, 4.136274, 8.024557], [1.415576, 4.150797, 16.034654], [4.14984, 4.136154, 8.02488], [4.18621, 4.136487, 16.0553], [0.065288, 5.440515, 2.064533], [0.000248, 5.523918, 10.030959], [0.030975, 5.538199, 18.046314], [2.696755, 2.759287, 1.994422], [2.761633, 2.762015, 10.030959], [2.806265, 2.76542, 18.054415], [1.394028, 1.346552, 4.05249], [1.37416, 1.387846, 12.037263], [1.440965, 1.375727, 20.125774], [4.14323, 1.344741, 3.998688], [4.149729, 1.387726, 12.03694], [4.234398, 1.431795, 19.976873], [1.38339, 4.090201, 4.057671], [1.374271, 4.136274, 12.037361], [1.428771, 4.153382, 20.14009], [4.158974, 4.075062, 3.991211], [4.14984, 4.136154, 12.037038], [4.194238, 4.148449, 20.009766], [5.510376, -0.070442, 6.040922], [5.523752, 8.2e-05, 14.043342], [2.79346, 2.764808, 6.024401], [2.762367, 2.761985, 14.043342], [2.948923, 2.714485, 22.039219], [-0.057746, 0.03371, -0.105823], [0.0, 0.0, 8.024767], [-0.048349, -0.015857, 16.051621], [2.762, 2.762, 8.024767], [2.679498, 2.756015, 16.040508], [-0.00687, 0.085294, 3.978776], [0.0, 0.0, 12.037151], [-0.06931, -0.025027, 20.049853], [2.726172, 2.806439, 4.057217], [2.762, 2.762, 12.037151], [2.677978, 2.749866, 20.061595], [2.748596, 5.54221, 2.017145], [2.762056, 5.523994, 10.030959], [2.727554, 5.517611, 18.072396], [-0.064667, 2.905019, 2.081581], [0.000102, 2.761954, 10.030959], [-0.168954, 2.715144, 18.013122], [2.758134, 0.018617, 6.02958], [2.761944, 6e-06, 14.043342], [5.491708, 2.870127, 6.04575], [5.523898, 2.762046, 14.043342], [5.46318, 2.713175, 21.827659], [1.170336, 1.614136, 23.890271], [1.204579, 1.555827, 31.497422], [1.199924, 1.56342, 39.24839], [3.965201, 1.205881, 24.215799], [3.966579, 1.206173, 32.03934], [3.959978, 1.205634, 39.795099], [4.184056, 1.355794, 0.13806], [1.631528, 4.388149, 23.789486], [1.557421, 4.317827, 31.497422], [1.56161, 4.325474, 39.250595], [4.363918, 3.949747, 24.198543], [4.319421, 3.968173, 32.03934], [4.323498, 3.966876, 39.796914], [4.213937, 4.102602, 0.143746], [0.337218, 0.036285, 25.95299], [0.378922, 0.065236, 33.708435], [0.376935, 0.088141, 41.456741], [2.44806, 2.869965, 25.952911], [2.383078, 2.827236, 33.708435], [2.379541, 2.844612, 41.451907], [1.200019, 1.566118, 28.132], [1.204579, 1.555827, 35.919449], [1.16898, 1.605378, 43.643751], [3.954184, 1.184879, 27.6278], [3.966579, 1.206173, 35.37753], [3.949218, 1.208871, 43.140864], [1.576003, 4.326384, 28.162955], [1.557421, 4.317827, 35.919449], [1.592005, 4.365537, 43.632629], [4.350835, 3.942276, 27.654281], [4.319421, 3.968173, 35.37753], [4.330895, 3.972613, 43.141287], [5.343057, 5.574256, 22.042167], [5.151915, 5.466999, 29.832733], [5.145078, 5.458764, 37.588544], [5.229247, 5.491968, 45.336834], [3.139651, 2.688553, 29.833623], [3.140922, 2.696764, 37.588544], [3.077624, 2.731023, 45.323266], [0.036828, -0.046954, 23.996417], [0.0, 0.0, 31.768381], [0.000434, -0.01037, 39.524216], [2.760751, 2.724012, 24.00726], [2.762, 2.762, 31.768381], [2.759175, 2.751475, 39.514796], [2.74046, 2.77599, -0.051364], [0.009631, -0.004628, 27.892897], [0.0, 0.0, 35.648489], [0.010658, -0.041644, 43.394051], [2.780147, 2.761032, 27.893603], [2.762, 2.762, 35.648489], [2.736675, 2.721302, 43.373467], [2.784758, 5.399567, 25.935172], [2.784828, 5.408183, 33.708435], [2.788806, 5.378561, 41.463875], [5.527035, 2.629551, 25.957385], [5.501172, 2.646183, 33.708435], [5.489748, 2.613708, 41.466665], [2.751338, -0.01738, 21.869185], [2.747687, 0.117544, 29.830309], [2.739172, 0.115817, 37.588544], [2.745191, 0.047183, 45.371203], [0.027776, 2.876643, 29.822954], [0.022828, 2.877817, 37.588544], [-0.029533, 2.812567, 45.416459]]}}, "run_times": ["r²SCAN relaxation of a strained layer in the DFT code, 4 runs (20 atoms): 19 to 55 s each on 16 vCPUs (AMD EPYC).", "r²SCAN bands and permittivity of a strained layer in the DFT code, 2 runs (20 atoms): 45 to 89 s each on 16 vCPUs (AMD EPYC).", "r²SCAN, HSE06, dielectric-dependent hybrid and spin–orbit levels of a strained layer in the DFT code, 2 runs (20 atoms): 130 to 133 s each on 16 vCPUs (AMD EPYC).", "r²SCAN relaxation of the superlattice (120 atoms): 372 s on 16 vCPUs (Intel Xeon)."]}